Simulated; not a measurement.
{"formula": "Ba4MgSi2N6", "space_group": "Fddd", "property": "surface energy and band edges", "of": {"face": "(0 1 1)", "termination": "Ba, with Ba at 0.19 Å and N at 0.53 Å beneath it as cut"}, "method": {"name": "r²SCAN on a slab, with HSE06 for the band edges that are marked so", "program": "dft", "known_error": "In our tests on ten faces, ionisation energies were on average 0.4 eV off in HSE06 and 0.8 in r²SCAN, and up to 1.1 and 1.7 too low (MgO), and seven faces' affinities 0.3 and 0.4 eV off on average, and up to 0.9 and 1.2; the surface energy is untested."}, "notes": ["The band edges are the crystal's own, and leave out the face's states in the gap.", "The cut breaks 17.4 Ba–N (2.88 to 3.23 Å) bonds per nm², for the two new faces together.", "The slab is bare and stoichiometric. A learned potential (PET-OMat) chose its cut and starting positions, from which r²SCAN relaxed it, with its middle held. A reconstruction may have been missed.", "The remaining notes are on the crystal's structure and ground state.", "The gap in r²SCAN is typically 20 to 30% too narrow, by our tests."], "caution": "Some of these results are doubtful; see the notes after them.", "structure": {"origin_choice": 2, "cell": {"a": 7.89, "b": 11.363, "c": 20.414}, "sites": [["Ba", "16g", 0.125, 0.125, 0.2938], ["Ba", "16g", 0.125, 0.125, 0.4749], ["Mg", "8a", 0.125, 0.125, 0.125], ["Si", "16e", 0.4671, 0.125, 0.125], ["N", "16f", 0.125, 0.5099, 0.125], ["N", "32h", 0.0855, 0.3705, 0.4431]], "relaxed_in": "r²SCAN", "starting_structure": "a calculated one from the Materials Project", "slab": {"atoms": 130, "thickness_A": 24.8, "surface_cell": {"a": 7.89, "b": 11.68, "gamma": 90.0}}}, "values": {"surface_energy_J_per_m2": 0.59, "ionisation_energy_eV": 1.86, "electron_affinity_eV": -0.07, "ionisation_energy_hse06_eV": 2.2, "electron_affinity_hse06_eV": -0.35, "gap_at_face_eV": 1.1, "empty_surface_states_below_conduction_bottom_eV": 0.83, "tensile_surface_stress_averaged_over_directions_N_per_m": 1.4, "outer_atoms_move_out_from_slab_middle_A": {"Ba": -0.09}}, "ground_state": {"method": "r²SCAN", "program": "dft", "energy_above_hull_meV_per_atom": 0, "magnetic_order": "none"}, "notes_on_the_results": {"notes": ["The lowest of the face's empty states lies only 0.76 eV under the vacuum level, and so may reach well outside the face."]}, "run_times": {"this_property": ["The learned potential PET-OMat, first guess at the structure, which DFT may not use (26 atoms): 8 s on 4 vCPUs (AMD EPYC).", "The learned potential PET-OMat, screening and relaxations of candidate slabs, 3 runs (at most 128 atoms): from 2.3 min (1 face) to 12 min (14 faces) on 16 vCPUs (AMD EPYC), summing to 18 min.", "r²SCAN relaxation in a fixed cell, 6 runs (cell with vacuum): from 40 s (52 atoms, 6 k-points, 7 steps) to 7.2 min (104 atoms, 6 k-points, 29 steps) on 16 vCPUs (AMD EPYC), summing to 17 min.", "r²SCAN single point, 10 runs: from 23 s (78 atoms, 4 k-points, cell with vacuum) to 7.3 min (156 atoms, 15 k-points, cell with vacuum) on 16 vCPUs (AMD EPYC), summing to 16 min.", "r²SCAN single point, 2 runs (26 atoms): 21 s (30 k-points) and 50 s (72 k-points) on 4 vCPUs (AMD EPYC).", "r²SCAN single point with band energies, 3 runs (cell with vacuum): from 2.2 min (130 atoms, 6 k-points, bands at 14 k-points) to 9.8 min (156 atoms, 15 k-points, bands at 17 k-points) on 16 vCPUs, summing to 16 min.", "r²SCAN single point with band energies, 2 runs (26 atoms, bands at 1 k-point): 12 s (3×3×3 k-mesh) and 18 s (24 k-points) on 4 vCPUs (AMD EPYC).", "HSE06 single point with band energies (26 atoms, 24 k-points, bands at 3 k-points): 41 s on 16 vCPUs (AMD EPYC).", "HSE06 single point, 2 runs (cell with vacuum): 35 min (78 atoms, 4 k-points) and 1.9 h (104 atoms, 6 k-points) on 32 vCPUs (AMD EPYC).", "HSE06 single point (52 atoms, 6 k-points, cell with vacuum): 26 min on 16 vCPUs (AMD EPYC).", "Together these used 105 vCPU-hours.", "These runs were for 3 cuts of its faces together."]}}